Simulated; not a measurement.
{"formula": "Nb3Co3Ir2", "space_group": "Pmmm", "property": "electric field gradients and quadrupole couplings", "method": {"name": "r²SCAN", "program": "dft", "known_error": "These runs use the DFT code's usual PAW data, as the ground state did."}, "notes": ["The gradients are for atoms at rest. Vzz is the tensor's principal value of largest size. A coupling is the size of eQVzz/h, for the isotope's tabulated quadrupole moment Q (Stone, IAEA, INDC(NDS)-0833, 2021). A site's number counts its element's sites in the structure's order.", "Spin–orbit coupling is left out, which can move the gradients at and beside Ir. In our tests it moved some heavy elements' by next to nothing, and Bi's in Bi₂Se₃ by over half.", "The gradients are those of the magnetic state, whose order, uneven filling of the orbitals or slight distortion can give a site a gradient or an asymmetry that the structure's symmetry forbids. Where it makes a site's atoms differ, the largest is given. An NQR line leaves out the hyperfine field of that order, which would split it.", "The remaining notes are on the crystal's structure and ground state.", "r²SCAN puts the magnetic metals Cr, Fe and Co too low in energy beside many of their compounds, so one that has been made can seem unstable, most of all where that element is among its competing phases.", "r²SCAN can give a metal moments that are too large, or that the real one lacks, and can choose the wrong order."], "caution": "Some of these results are doubtful; see the notes after them.", "structure": {"cell": {"a": 3.739, "b": 3.839, "c": 7.891}, "sites": [["Nb", "1a", 0, 0, 0], ["Nb", "2r", 0, 0.5, 0.2747], ["Co", "1c", 0, 0, 0.5], ["Co", "1f", 0.5, 0.5, 0], ["Co", "1h", 0.5, 0.5, 0.5], ["Ir", "2s", 0.5, 0, 0.267]], "relaxed_in": "r²SCAN", "starting_structure": "a calculated one from the Alexandria database"}, "values": {"sites": {"Nb1": {"Vzz_1e21_V_per_m2": -4.99, "asymmetry": 0.08, "isotope": "93Nb", "quadrupole_coupling_size_MHz": 38.6, "highest_NQR_line_MHz": 6.43}, "Nb2": {"Vzz_1e21_V_per_m2": -1.98, "asymmetry": 0.94, "isotope": "93Nb", "quadrupole_coupling_size_MHz": 15.3, "highest_NQR_line_MHz": 2.36}, "Co1": {"Vzz_1e21_V_per_m2": -3.71, "asymmetry": 0.56, "isotope": "59Co", "quadrupole_coupling_size_MHz": 37.7, "highest_NQR_line_MHz": 7.81}, "Co2": {"Vzz_1e21_V_per_m2": -2.16, "asymmetry": 0.55, "isotope": "59Co", "quadrupole_coupling_size_MHz": 21.9, "highest_NQR_line_MHz": 4.54}, "Co3": {"Vzz_1e21_V_per_m2": -1.23, "asymmetry": 0.86, "isotope": "59Co", "quadrupole_coupling_size_MHz": 12.5, "highest_NQR_line_MHz": 2.47}, "Ir": {"Vzz_1e21_V_per_m2": 6.25, "asymmetry": 0.8, "Vzz_axis": "at 76° to its shortest bond (to Co)", "isotope": "191Ir", "quadrupole_coupling_size_MHz": 123, "highest_NQR_line_MHz": 68.0}}}, "ground_state": {"method": "r²SCAN", "program": "dft", "energy_above_hull_meV_per_atom": 81, "magnetic_order": "antiferromagnetic", "kind_of_order_is_decided_in_this_method": false}, "notes_on_the_results": {"notes": ["By Löwdin's projections in the DFT code, Ir's d orbitals hold 7.94 electrons, and dxy + dx²−y² − (dxz + dyz)/2 − dz² is −0.01, with z along the axis of Vzz. These counts move charge from anions to cations, so they compare only between sites with like neighbours, and to about 0.03 electron. A positive imbalance makes Vzz more positive, but uneven p orbitals, which aren't counted, often outweigh it.", "The gradient at Ir is less sure than the known error says.", "At Nb1, Nb2, Co1, Co2 and Co3, a coarser mesh of k-points may change the gradient by up to a quarter, or by 0.04 × 10²¹ V/m² where it is small.", "Where the asymmetry is near 1, Vzz's sign and axis say little.", "The remaining notes are on the crystal's structure and ground state.", "In its magnetic order, a distortion strains the crystal by up to 0.3%, which is averaged out in the structure that is given."]}, "run_times": {"this_property": ["r²SCAN single point with electric field gradients (16 atoms, 810 k-points, spin-polarised): 7.8 min on 16 vCPUs (Intel Xeon).", "r²SCAN single point with electric field gradients on a coarser k-mesh as a check (16 atoms, 392 k-points, spin-polarised): 5.5 min on 16 vCPUs (Intel Xeon).", "r²SCAN single point (16 atoms, 400 k-points, spin-polarised): 1.9 min on 16 vCPUs (AMD EPYC).", "Together these used 4.1 vCPU-hours."]}}